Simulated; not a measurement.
{"material": "amorphous Fe₄₅B₂₆Co₁₈Nb₁₁", "nominal_atomic_percent": {"B": 26.0, "Co": 18.0, "Fe": 45.0, "Nb": 11.0}, "how_its_cells_were_made": "The learned potential PET-OMat-S 1.0 cooled 4 melts of about 100 atoms (starting temperature 2900 to 3400 K) at 81 to 94 K/ps, with its pressure corrected to DFT's, to 45% of their starting temperature, and then to 300 K in a few ps. VASP, in r²SCAN at one k-point, with collinear spin from a ferromagnetic start, then relaxed each glass's atoms and volume at 0 K. So fast a quench leaves more disorder than a real glass has, and the composition may really crystallise or unmix.", "cell": "Number 1 of 4. One cell's values scatter about the glass's.", "atoms_in_the_cell": {"B": 25, "Co": 18, "Fe": 44, "Nb": 11}, "structure": {"method": "A learned potential's quench, relaxed in r²SCAN by VASP.", "cubic_cell_side_angstrom": 10.158, "positions_angstrom": {"B": [[6.71, 1.01, 4.11], [1.3, 9.45, 0.21], [1.12, 4.38, 3.23], [3.84, 2.21, 1.82], [6.0, 5.64, 0.68], [4.06, 5.93, 3.68], [5.0, 0.6, 9.63], [6.74, 1.59, 6.96], [4.69, 9.01, 9.87], [9.34, 9.76, 3.07], [4.88, 8.45, 1.53], [8.72, 0.93, 9.21], [9.56, 0.74, 7.58], [0.17, 1.97, 6.64], [10.11, 5.33, 9.66], [8.17, 5.59, 2.4], [8.57, 6.59, 5.73], [4.82, 3.56, 8.67], [9.99, 1.23, 3.23], [8.06, 1.66, 0.53], [6.96, 5.69, 5.98], [1.82, 8.0, 9.08], [1.96, 4.44, 6.64], [0.52, 1.72, 4.94], [1.72, 8.28, 7.33]], "Co": [[1.96, 5.99, 10.01], [0.31, 6.84, 8.37], [8.52, 2.54, 7.47], [9.99, 5.13, 1.53], [1.69, 7.77, 5.09], [8.51, 4.45, 5.78], [2.72, 3.79, 8.54], [5.87, 1.73, 1.09], [2.5, 6.17, 7.48], [2.42, 5.23, 4.86], [3.27, 8.75, 3.15], [4.01, 0.16, 1.2], [1.44, 2.45, 3.37], [7.19, 2.57, 5.17], [4.87, 2.22, 5.3], [7.79, 10.09, 7.7], [6.11, 0.2, 5.75], [5.43, 5.99, 7.37]], "Fe": [[6.66, 7.3, 1.8], [0.39, 4.17, 7.86], [9.39, 8.35, 6.8], [4.67, 1.74, 7.64], [1.37, 10.13, 4.18], [6.01, 5.1, 2.7], [2.94, 8.17, 0.64], [9.56, 8.18, 4.48], [5.61, 9.62, 8.08], [3.68, 2.16, 9.87], [6.65, 1.99, 9.08], [4.01, 7.83, 8.09], [8.12, 6.07, 0.31], [9.8, 5.83, 3.95], [1.04, 10.09, 6.5], [7.47, 3.69, 1.29], [9.53, 10.15, 0.89], [0.39, 6.11, 6.19], [0.28, 7.55, 0.42], [5.27, 7.62, 3.75], [3.43, 1.24, 3.61], [0.09, 9.36, 8.75], [6.37, 3.71, 7.04], [7.38, 9.05, 3.66], [4.19, 5.53, 9.4], [8.98, 3.54, 9.64], [4.03, 4.25, 6.7], [6.01, 7.24, 9.47], [3.52, 3.94, 3.22], [6.55, 4.52, 9.3], [7.41, 6.51, 4.07], [3.92, 6.94, 5.64], [5.74, 2.71, 3.15], [9.92, 2.4, 1.39], [5.37, 10.11, 3.11], [0.49, 3.75, 5.33], [1.87, 0.94, 1.47], [4.24, 6.4, 1.61], [4.84, 3.87, 0.89], [5.43, 4.83, 4.9], [8.22, 8.22, 9.2], [8.95, 7.69, 2.2], [7.93, 1.19, 2.57], [0.98, 8.91, 2.24]], "Nb": [[2.0, 3.74, 1.0], [2.45, 2.16, 6.21], [0.87, 1.8, 9.03], [6.61, 7.97, 6.31], [8.24, 5.75, 7.93], [8.86, 3.48, 3.44], [2.86, 10.08, 8.69], [1.85, 6.48, 2.59], [8.75, 0.58, 5.29], [6.84, 9.65, 0.62], [3.71, 9.57, 5.83]]}}, "density": {"method": "The volume that VASP's r²SCAN gave after the learned potential's quench.", "known_error": "Against 31 measured amorphous metals it was 3% high on average, and its root-mean-square error in a change was 9%.", "g_per_cm3": 7.62}}